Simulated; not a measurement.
{"formula": "TiIr", "space_group": "P4/mmm", "property": "surface energy and work function", "of": {"face": "(0 0 1)", "termination": "half a plane of Ti, with Ir at 1.74 Å beneath it as cut"}, "method": {"name": "r²SCAN on a slab", "program": "dft", "known_error": "In our r²SCAN tests, work functions were 0.2 eV too low on average and up to 0.7 (37 faces of 16 crystals), and five elements' mean surface energies within 21% of measurement; compounds' are untested."}, "notes": ["The surface stress is rough: in our test on one face of a metal, it went from 0.8 to 1.9 N/m with the mesh and the thickness.", "The cut leaves half of one plane on each side, and a face that ends in a whole plane can have very different values.", "The slab is bare and stoichiometric. A learned potential (PET-OMat) chose its cut and starting positions, from which r²SCAN relaxed it. A reconstruction may have been missed, and no other thickness was tried.", "The values leave out spin–orbit coupling.", "The remaining notes are on the crystal's structure and ground state.", "A real form can lie above another if it is made at high pressure or temperature. DFT can also misrank two forms, as r²SCAN puts rutile above anatase, and hcp Co above bcc."], "values": {"surface_energy_J_per_m2": 2.62, "work_function_eV": 2.62, "tensile_surface_stress_averaged_over_directions_N_per_m": 2.0, "outer_atoms_move_out_from_slab_middle_A": {"Ti": -0.38}}, "structure": {"cell": {"a": 2.925, "c": 3.475}, "sites": [["Ti", "1a", 0, 0, 0], ["Ir", "1d", 0.5, 0.5, 0.5]], "relaxed_in": "r²SCAN", "starting_structure": "a measured one from the Crystallography Open Database", "slab": {"atoms": 16, "thickness_A": 13.9, "surface_cell": {"a": 4.14, "b": 4.14, "gamma": 90.0}}}, "ground_state": {"method": "r²SCAN", "program": "dft", "energy_above_hull_meV_per_atom": 24, "magnetic_order": "none"}, "notes_on_the_results": {"notes": ["The cut breaks 46.7 Ti–Ir (2.70 Å) and 35.1 Ti–Ti (2.93 to 3.48 Å) bonds per nm², for the two new faces together.", "The remaining notes are on the crystal's structure and ground state.", "The crystal lies 24 meV per atom above another structure of this formula, one from OQMD in space group Cmmm."]}, "run_times": {"this_property": ["The learned potential PET-OMat, first guess at the structure, which DFT may not use (2 atoms): 12 s on 4 vCPUs (Intel Xeon).", "The learned potential PET-OMat, screening and relaxations of candidate slabs, 3 runs (at most 112 atoms): from 18 s (1 face) to 86 s (12 faces) on 16 vCPUs, summing to 2.2 min.", "r²SCAN relaxation in a fixed cell, 4 runs (cell with vacuum): from 19 s (16 atoms, 81 k-points, 5 steps) to 77 s (20 atoms, 78 k-points, 4 steps) on 16 vCPUs (AMD EPYC), summing to 3.3 min.", "r²SCAN single point, 2 runs (cell with vacuum): 19 s (14 atoms, 228 k-points) and 32 s (20 atoms, 152 k-points) on 16 vCPUs (AMD EPYC).", "r²SCAN single point, 6 runs: from 16 s (2 atoms, 6,992 k-points) to 57 s (10 atoms, 304 k-points, cell with vacuum) on 4 vCPUs (AMD EPYC), summing to 3.0 min.", "Together these used 1.9 vCPU-hours.", "These runs were for 4 cuts of its faces together."]}}